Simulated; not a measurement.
{"formula": "NaSn2(AsO4)3", "space_group": "R-3c", "property": "Bader charges", "method": {"name": "r²SCAN, with Bader's analysis of the density", "program": "our DFT code", "known_error": "In our tests on over 100 crystals, our DFT code's and VASP's mean charges of an element differed by 0.01 e in the median, and by about 0.3 e at most, in perchlorates, where our DFT code's match a calculation with all the electrons."}, "notes": ["A Bader charge is not an oxidation state: in a salt it's usually smaller, and in an alloy it also counts how the atoms share the space.", "Our own script averages the atoms' charges, and gives any maximum of the density on a bond between two like atoms of a non-metal or metalloid to those atoms.", "The values leave out spin–orbit coupling.", "The remaining notes are on the crystal's structure and ground state.", "The gap in r²SCAN is typically 20 to 30% too narrow, by our tests."], "caution": "The crystal's structure or ground state is in some doubt; see the notes after the results.", "structure": {"cell": {"a": 9.017, "c": 22.728}, "sites": [["Na", "6b", 0, 0, 0], ["Sn", "12c", 0, 0, 0.1431], ["As", "18e", 0.2904, 0, 0.25], ["O", "36f", 0.0239, 0.1813, 0.9165], ["O", "36f", 0.0232, 0.2031, 0.1882]], "relaxed_in": "r²SCAN", "starting_structure": "a calculated one from the Materials Cloud three-dimensional crystals database, as copied in the data set Massive Atomic Diversity"}, "values": {"mean_charges_e": {"Na": 0.91, "Sn": 2.75, "As": 2.93, "O": -1.27}, "mean_basin_volumes_Å3": {"Na": 9.5, "Sn": 9.6, "As": 7.8, "O": 17.3}}, "ground_state": {"method": "r²SCAN", "program": "our DFT code", "energy_above_hull_meV_per_atom": 6, "magnetic_order": "none"}, "notes_on_the_results": {"notes": ["The basins leave out 3% of the cell, where the density is under 0.001 electrons per bohr³.", "The remaining notes are on the crystal's structure and ground state.", "The crystal lies 6 meV per atom above another structure of this formula, one built by analogy with a form of NaSn₂P₃O₁₂, in space group R-3."]}, "run_times": {"this_property": ["Our DFT code, r²SCAN single point with Bader charges (36 atoms, 4×4×4 k-mesh): 13 s on 16 vCPUs (AMD EPYC)."]}}